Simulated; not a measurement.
{"material": "amorphous Si₉₅H₅ at 2.404 g/cm³", "nominal_atomic_percent": {"H": 5.0, "Si": 95.0}, "how_its_cells_were_made": "Learned potentials (NEPs) cooled 6 melts of about 104 atoms (starting temperature 1900 to 2200 K) at 4.3 to 18 K/ps, at the stated density. Of several coolings of each, the amorphous one of lowest energy was annealed by the learned potential PET-MAD. The amorphous ones were 5 from NEP89 and 1 from the NEP fitted to PBEsol. VASP, in r²SCAN+rVV10 without spin, then relaxed each glass's atoms at 0 K. Springs hindered gas molecules from forming while it was hot. The density is an input. So fast a quench leaves far more dangling bonds than a real film has, and the composition may really crystallise or unmix.", "cells": 6, "density": {"method": "It's an input.", "g_per_cm3": 2.4}, "pressure": {"method": "The static pressure at that density, in r²SCAN+rVV10 by our DFT code.", "known_error": "It was within 1.5 GPa of VASP's in 19 films. It depends on the quench, and isn't a prediction of a deposited film's stress.", "gpa": 3.6}, "thermal_conductivity": {"method": "Calculated by the harmonic theory of Allen and Feldman, in r²SCAN+rVV10 without spin, by our plane-wave PAW DFT code. That relaxed each cell's atoms again at its volume, to 0.003 eV/Å, and found its force constants by perturbation theory, at 500 eV and the k-point (¼, ¼, ¼). They were interpolated to 4×4×4 wavevectors. The long-ranged forces of the Born charges are left out in every cell, where the filled and empty levels at that k-point, which may be a defect's, lie within 0.5 eV, and the levels there are smeared by 0.05 eV. A mode's diffusivity sums its couplings to the others by the heat flux, and we gave that sum's delta function a Gaussian's standard deviation of 1.1 to 1.2 meV, which is four spacings of the lower half of the modes. The modes have Bose–Einstein statistics, and the structure is frozen at every temperature. Anharmonicity, the long free paths of sound waves, any electrons' heat and a film's interfaces are left out.", "known_error": "It failed its check, and can read far too low. For 17 films of silicon nitride, silicon and carbon at room temperature, it gave a median 0.7 of the measured value, and 0.4 to 1.0 for eight in ten. It told them apart no better than one constant does. Hydrogenated silicon came out at a third of the measured value, and a bulk diamond-like carbon at under a tenth. Three carbon films read 0.8 to 1.5 at room temperature, and 0.4 to 0.9 at 100 K.", "numerical_tests": "In tests on ten networks' cells, more k-points moved the value at 300 K by 1% or less, and the Born charges' forces by up to 3%. Twice the atoms raised silicon's by 11%. VASP's force constants, with our own sum, agreed within about 1% in one cell.", "cautions": ["Some of these results are doubtful; see the notes after them."], "at_300_k_w_per_m_k": 0.768, "its_standard_error_over_the_cells": 0.02, "by_cell_at_300_k_w_per_m_k": {"1": 0.725, "2": 0.814, "3": 0.744, "4": 0.822, "5": 0.754, "6": 0.75}, "thermal_diffusivity_at_300_k_mm2_per_s": 0.437, "by_temperature_w_per_m_k": {"100 K": 0.459, "150 K": 0.603, "200 K": 0.687, "250 K": 0.737, "300 K": 0.768, "400 K": 0.803, "500 K": 0.821, "600 K": 0.831}, "notes_on_the_results": {"cautions": ["In cell 2, halving or doubling the Gaussian changes the value at 300 K by 11%.", "In every cell, halving or doubling the Gaussian changes the value at 100 K by 12 to 16%."]}}, "minimum_thermal_conductivity": {"method": "Cahill and Pohl's formula, for comparison, with the speeds of sound from Voigt's averages of VASP's r²SCAN+rVV10 elastic constants. For those a learned potential proposed how the ions follow a strain.", "known_error": "For 17 films, the value at 300 K was a median 0.75 of the measured one, and 0.55 to 1.5 for eight in ten. It told them apart no better than one constant does.", "longitudinal_and_transverse_speeds_km_per_s": [7.87, 4.41], "at_300_k_w_per_m_k": 1.1, "at_high_temperature_w_per_m_k": 1.3}, "thermodynamics": {"method": "Our harmonic sums over the same r²SCAN+rVV10 modes of our DFT code, at constant volume.", "known_error": "They weren't checked against measurements. They leave out anharmonicity, expansion, the glass transition and the configurational entropy.", "heat_capacity_j_per_g_k": {"100 K": 0.298, "150 K": 0.46, "200 K": 0.584, "250 K": 0.671, "300 K": 0.731, "400 K": 0.803, "500 K": 0.842, "600 K": 0.865}, "vibrational_entropy_at_300_k_j_per_k_and_mole_of_atoms": 20.0, "zero_point_energy_mev_per_atom": 66.7}, "vibrations": {"method": "Our sums over the same harmonic r²SCAN+rVV10 modes and Allen–Feldman diffusivities of our DFT code, with the cells pooled. A participation ratio is 1 where all atoms share a mode's energy equally.", "known_error": "They weren't checked against measurements. In four cells of various glasses, VASP's wavenumbers agreed within about 5 cm⁻¹ (root mean square). So small a cell describes the lowest band poorly, and overstates a localised mode's participation ratio.", "columns": ["per cent of the modes", "their mean diffusivity in mm²/s", "per cent of the conductivity at 300 K", "their mean participation ratio at Γ"], "by_wavenumber_per_cm": {"0 to 100": [5.1, 1.23, 18.2, 0.47], "100 to 200": [28.0, 0.548, 43.1, 0.55], "200 to 300": [9.3, 0.766, 18.5, 0.45], "300 to 400": [15.0, 0.339, 11.9, 0.46], "400 to 500": [25.1, 0.14, 7.2, 0.39], "500 to 600": [13.2, 0.047, 1.1, 0.18], "600 to 700": [1.7, 0.003, 0.0, 0.02], "700 to 800": [0.6, 0.004, 0.0, 0.02], "800 to 900": [0.2, 0.0, 0.0, 0.02], "1800 to 1900": [0.1, 0.0, 0.0, 0.01], "1900 to 2000": [0.1, 0.0, 0.0, 0.01], "2000 to 2100": [0.8, 0.0, 0.0, 0.01], "2100 to 2200": [0.7, 0.0, 0.0, 0.01], "2200 to 2300": [0.1, 0.0, 0.0, 0.01]}}, "run_times": ["r²SCAN+rVV10 relaxation, perturbation theory and Allen–Feldman sums in our DFT code, 6 runs (101 to 106 atoms): 1,429 to 1,725 s each on 16 vCPUs (AMD EPYC)."]}